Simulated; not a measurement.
{"formula": "BaTiTeO6", "space_group": "P-31c", "property": "refractive index and optical absorption", "method": {"name": "r²SCAN by independent particles, moved to HSE06's gap, without excitons, local fields, phonons or spin–orbit coupling", "program": "dft", "known_error": "In our tests on 54 crystals with direct gaps over 1.2 eV, it missed the refractive index measured below the gap by 3% on average, while Abbe numbers were about a quarter too high, and absorption near the edge was often only half the measured."}, "notes": ["If p, d or f levels of Te form a band edge, spin–orbit coupling mixes them, which can brighten a weak or forbidden transition, though not one that parity forbids.", "The onsets share the error of HSE06's gap. In our tests on 35 oxides of early transition metals to which it gave over 4 eV, HSE06's gap was always wider than the measured one, mostly an edge of absorption, by 1.0 eV on average.", "The remaining notes are on the crystal's structure and ground state.", "In a wide-gap oxide of Ti, V, Nb, Ta, Mo or W, the gap in r²SCAN is typically 0 to 15% below the measured edge of absorption, by our tests."], "values": {"refractive_index_at_long_wavelengths": 1.9, "electronic_permittivity": 3.6, "refractive_index_at_589_nm": 1.94, "refractive_index_at_589_nm_by_polarisation": {"across c": 1.97, "along c": 1.88}, "birefringence_at_long_wavelengths": 0.08, "birefringence_at_589_nm": 0.09, "abbe_number": 32, "onset_of_direct_absorption_at_1_per_μm_eV": 4.88, "onset_above_band_gap_eV": 0.61, "onset_of_direct_absorption_at_10_per_μm_eV": 5.18, "direct_absorption_at_589_nm_per_μm": 0, "efficiency_of_an_ideal_solar_cell_0.5_μm_thick_by_direct_absorption_percent": 0.0}, "structure": {"cell": {"a": 5.233, "c": 11.494}, "sites": [["Ba", "2b", 0, 0, 0], ["Ti", "2c", "1/3", "2/3", 0.25], ["Te", "2d", "2/3", "1/3", 0.25], ["O", "12i", 0.0058, 0.3938, 0.6548]], "relaxed_in": "r²SCAN", "starting_structure": "a calculated one from the Alexandria database"}, "ground_state": {"method": "r²SCAN", "program": "dft", "energy_above_hull_meV_per_atom": 0, "magnetic_order": "none"}, "notes_on_the_results": {"notes": ["Every transition is moved up by 1.22 eV, which makes the least direct gap 4.27 eV, as in HSE06. That is also its band gap.", "The transition across r²SCAN's least direct gap, at Γ, is weak: its Kane energy 2|p|²/m is 0.07 eV, as a mean over polarisations (0.00 across c and 0.22 along c). That is summed over the 2 transitions within about 0.03 eV of the lowest. The first transition at that point whose mean Kane energy is 1 eV or more lies 1.00 eV higher.", "Direct absorption that is under 1 per μm, but can still matter in a thick piece, begins at the least direct gap of 4.27 eV.", "The polarisations' onsets lie close together: their spread, from where one reaches 1 per μm to where all do, is 0.06 eV.", "Up to 11 eV, the mean ε₂, smoothed, has peaks of 3.6 at 5.9 eV, 1.9 at 7.1 eV, 5.4 at 8.3 eV and 4.4 at 9.5 eV."]}, "run_times": {"this_property": ["HSE06 single point (18 atoms, 32 k-points): 20 s on 16 vCPUs (AMD EPYC).", "r²SCAN single point with independent-particle optics, 2 runs (18 atoms, 75 k-points): 16 s (1 k-point for the optics, 50 empty bands) and 4.1 min (78 empty bands) on 4 vCPUs (AMD EPYC).", "Together these used 23 vCPU-minutes."]}}